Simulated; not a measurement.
{"formula": "Zn3InSb3", "space_group": "R-3", "property": "orbital make-up of the electronic states", "method": {"name": "r²SCAN+rVV10, with Löwdin's projections of the states", "program": "our DFT code", "known_error": "In our tests on 61 crystals, our DFT code and VASP agreed within 0.05 eV on a centre and 1 point on a share nine times in ten, but another choice of orbitals often changes a share by 10 to 60% of itself, and typically moves a centre by 0.1 eV, or by 0.3 for an early metal's d and 0.7 for a metal's p."}, "notes": ["Our DFT code projects the states on free atoms' orbitals, made orthogonal by Löwdin's method, and our own script averages over energy, so counts and shares are approximate.", "A shell's centre is the mean energy of the middle 80% of its filled states, over all its element's atoms, and its marks are the means around their 10% and 90% points. Its count includes its share of the bonds, so a formally empty shell has one too.", "In our tests against measurement (in arXiv:1505.05245 and arXiv:2007.11150), r²SCAN put the d states of Zn and Cd 1.6 to 3.2 eV too high.", "Energies are from the Fermi level, and states are counted down to −17 eV. A shell may have gaps between its marks, so its centre is a mean and needn't be a level. Weight in a distant band can pull a mark far out, and the centre too.", "Densities of states are of both spins, and are converged to about 5%, except beside narrow peaks and in dips. Those at the Fermi level are averaged over about 0.1 eV, so beside a steep edge they take in its tail.", "The rest of the states lies in shells that aren't named, such as most elements' outer s, or in no orbital, as between the atoms. Most metals' empty p shells aren't projected on, so their neighbours' counts and shares take in part of that weight.", "These states are calculated without spin–orbit coupling, which would split In 5p and Sb 5p."], "values": {"filled_shells": {"Zn 3d": {"electrons_per_atom": 10.0, "centre_eV": -7.49, "lower_mark_eV": -7.7, "upper_mark_eV": -7.2}, "In 5s": {"electrons_per_atom": 1.4, "centre_eV": -4.95, "lower_mark_eV": -9.5, "upper_mark_eV": -1.0}, "In 5p": {"electrons_per_atom": 1.7, "centre_eV": null, "lower_mark_eV": null, "upper_mark_eV": -1.2}, "Sb 5s": {"electrons_per_atom": 1.7, "centre_eV": -9.25, "lower_mark_eV": -10.8, "upper_mark_eV": -4.0}, "Sb 5p": {"electrons_per_atom": 4.1, "centre_eV": -2.68, "lower_mark_eV": -6.1, "upper_mark_eV": -0.6}}, "states_at_the_fermi_level_per_eV_per_atom": 0.31, "mean_states_per_eV_per_atom_in_ranges_from_the_fermi_level": {"−1.5 to 0 eV": 0.44, "−0.3 to 0 eV": 0.33, "0 to 0.3 eV": 0.33, "0 to 1.5 eV": 0.23}, "shares_at_the_fermi_level_percent": {"Sb 5p": 67, "In 5s": 12, "In 5p": 4, "Sb 5s": 3, "Zn 3d": 2, "the rest": 12}, "states_at_the_fermi_level_per_eV_per_atom_of_its_element": {"Zn 3d": 0.012, "In 5s": 0.27, "In 5p": 0.095, "Sb 5s": 0.019, "Sb 5p": 0.48}}, "structure": {"cell": {"a": 7.374, "c": 22.374}, "sites": [["Zn", "18f", 0.0047, 0.327, 0.4643], ["In", "6c", 0, 0, 0.3356], ["Sb", "18f", 0.0034, 0.3429, 0.5858]], "relaxed_in": "r²SCAN+rVV10", "starting_structure": "a calculated one from the Alexandria database"}, "ground_state": {"method": "r²SCAN+rVV10", "program": "our DFT code", "energy_above_hull_meV_per_atom": 91, "magnetic_order": "none"}, "notes_on_the_results": {"notes": ["Part of In 5p lies far down, among the s bands, which pull its lower mark down to −10.3 eV, and can pull its centre too, which comes out at −5.08 eV, so neither is given as a value.", "Within 1.5 eV of the Fermi level the density of states, per eV and atom and averaged over about 0.1 eV, is highest (0.65) at the lower end of that range. Within 1.5 eV of the Fermi level it is lowest (0.14) at +1.25 eV."]}, "run_times": {"this_property": ["Our DFT code, r²SCAN+rVV10 single point with density of states (14 atoms, 6×6×6 k-mesh, 11×11×11 k-mesh for the density of states): 76 s on 16 vCPUs (Intel Xeon)."]}}